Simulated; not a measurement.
{"formula": "ScWC2", "space_group": "R-3m", "property": "plasma frequency and Fermi velocity", "method": {"name": "r²SCAN", "program": "The DFT code and BoltzTraP2 26.3.1", "known_error": "In our tests on 28 metals, its plasma frequencies missed the measured ones by 13% in the median and were mostly too high, most of all in the magnets Fe and FeSn, at 1.7 and 2.6 times the measured."}, "notes": ["BoltzTraP2 interpolated the bands from 512 irreducible k-points. The sums over the Fermi surface are at 300 K, without spin–orbit coupling. The plasma frequency is Drude's, unscreened. All electrons are taken to have one mean free path λ, which isn't calculated. Correlations that make electrons heavier are left out."], "structure": {"cell": {"a": 3.122, "c": 15.78}, "sites": [["Sc", "3a", 0, 0, 0], ["W", "3b", 0, 0, 0.5], ["C", "6c", 0, 0, 0.2438]], "relaxed_in": "r²SCAN", "starting_structure": "a calculated one from the Open Quantum Materials Database"}, "values": {"plasma_frequency_eV": 5.22, "rms_fermi_velocity_1e5_m_per_s": 5.35, "resistivity_times_mean_free_path_1e-16_ohm_m2": 10.2, "lowest_plasma_frequency_eV": 4.98, "highest_plasma_frequency_eV": 5.34, "resistivity_times_mean_free_path_along_best_axis_1e-16_ohm_m2": 9.95, "resistivity_times_mean_free_path_along_worst_axis_1e-16_ohm_m2": 10.7}, "ground_state": {"method": "r²SCAN", "program": "dft", "energy_above_hull_meV_per_atom": 0, "magnetic_order": "none"}, "notes_on_the_results": {"notes": ["The plasma frequency is 5.34 eV in the ab plane and 4.98 along c, with a root mean square of 5.22. On their own k-mesh, these sums have 0.40 states per eV and atom at the Fermi level.", "The resistivity times λ is 9.95 × 10⁻¹⁶ Ω m² in the ab plane and 10.7 along c, with a harmonic mean of 10.2."]}, "run_times": {"this_property": ["r²SCAN single point with band energies, 3 runs (4 atoms, 1,323 k-points): from 9 s (bands at 169 k-points) to 16 s (bands at 320 k-points) on 4 vCPUs (AMD EPYC), summing to 37 s.", "BoltzTraP2, band interpolation and Boltzmann transport, 2 runs (4 atoms, 3 bands): 9 s (169 irreducible k-points) and 10 s (512 irreducible k-points) on 4 vCPUs (AMD EPYC).", "Together these used 3.7 vCPU-minutes."]}}